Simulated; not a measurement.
{"material": "amorphous Si₇₁H₂₉ at 2.056 g/cm³", "family": "covalent amorphous films", "design": {"base": "Si", "second": "H", "second_percent": 29, "third": null, "third_percent": 0, "fourth": null, "fourth_percent": 0, "packing": 94}, "nominal_atomic_percent": {"H": 29.0, "Si": 71.0}, "method": "One cell of this glass, which learned potentials quenched from the melt and DFT then relaxed. One cell's values scatter about the glass's. Springs hindered gas molecules from forming while it was hot, and where there is Si they also hinder any O from bonding to C or H. The density is an input. So fast a quench leaves far more dangling bonds than a real film has, and the composition may really crystallise or unmix. VASP then calculated the cells in r²SCAN+rVV10 at one k-point, without spin. A cell counts as relaxed if no force is over 0.15 eV/Å. A learned potential proposes how the ions follow a strain or a field, and directions in which it slides are pinned. That can leave one cell's modulus a fifth too high. The moduli are Voigt's averages, an upper bound. Neighbours are counted within 0.4 Å of the sum of their covalent radii but not across four-membered rings, and their means are over the atoms other than hydrogen. The mean bond length averages each kind of bond's median, and leaves out bonds to hydrogen. The formation energy is from the elements' crystals and molecules, whose runs had their own cutoff and k-meshes, with no correction. The electrons' responses are plain r²SCAN's. The spectrum is of independent electrons on a finer mesh, with the empty bands raised by HSE06's shift. The index is at 633 nm, from ε∞ in a finite field, with that spectrum's dispersion. A defect's absorption can pull a cell's index below √ε∞.", "check_against_measurements": {"summary": "Against measurements on deposited films, at their measured densities, this method's mean error, and its root-mean-square error in a change, were: Young's modulus 15% high and 31% (9 cases, and 4 with no value); index 31% high and 76% (10 cases, and 7 with no value); dielectric constant κ 4% low and 23% (13 cases, and 1 with no value). Over amorphous materials of all sorts, they were 1% high and 2% for 50 bond lengths, and 1% high and 13% for 53 coordination numbers. The index did no better than predicting no change. No formation energy or thermal conductivity was compared.", "properties": {"Young's modulus": {"bar": "missed, with an error in a change of 31%, against a bar of 22% and 143% for predicting no change", "least_change_taken_as_resolved": "37%"}, "dielectric constant κ": {"bar": "missed, with an error in a change of 23%, against a bar of 15% and 40% for predicting no change", "least_change_taken_as_resolved": "27%"}, "mean bond length": {"bar": "missed, with an error in a change of 2.7% among films, against a bar of 2% and 22% for predicting no change", "least_change_taken_as_resolved": "4%"}, "mean coordination number": {"bar": "missed, with an error in a change of 13% (15% among films), against a bar of 10% and 69% for predicting no change", "least_change_taken_as_resolved": "17%"}}, "failed": {"refractive index": "an error in a change of 76%, against a bar of 3.5% and 18% for predicting no change"}}, "atoms_in_the_cell": {"H": 36, "Si": 88}, "density_g_per_cm3": 2.056, "youngs_modulus_gpa": 80.73, "mean_coordination": 3.977, "mean_bond_length_angstrom": 2.348, "formation_energy_ev_per_atom": 0.217, "pressure_gpa": 0.965, "bulk_modulus_gpa": 49.507, "shear_modulus_gpa": 32.865, "hse06_gap_between_levels_at_gamma_ev": 0.148, "failures": ["It gave no response to a field. Its gap in r²SCAN is under 0.25 eV, which is too narrow for a finite field."], "structure_from_the_learned_potential": {"cubic_cell_side_angstrom": 12.652, "positions_angstrom": {"H": [[3.334, 8.427, 8.38], [6.989, 8.821, 0.507], [4.98, 11.626, 0.45], [4.625, 4.991, 11.287], [5.19, 4.95, 4.152], [1.269, 1.0, 8.884], [2.369, 10.239, 7.889], [5.253, 10.44, 11.401], [1.563, 7.667, 12.467], [2.533, 2.11, 1.816], [9.926, 9.391, 0.229], [2.414, 6.257, 4.17], [3.11, 11.903, 10.04], [4.82, 10.308, 2.473], [3.459, 9.63, 10.153], [2.666, 12.533, 7.54], [1.515, 9.545, 10.734], [7.071, 5.56, 2.369], [11.158, 11.353, 9.019], [4.66, 8.61, 1.286], [7.189, 11.108, 1.147], [10.547, 3.977, 11.641], [8.766, 9.82, 11.383], [0.701, 6.969, 10.216], [10.081, 8.011, 10.024], [0.125, 7.596, 1.718], [12.012, 8.928, 11.479], [12.586, 5.742, 12.136], [9.715, 6.454, 0.937], [0.896, 11.206, 6.108], [7.475, 7.815, 4.992], [0.563, 10.747, 1.565], [5.22, 8.916, 5.813], [2.524, 12.347, 1.824], [1.781, 9.626, 2.447], [6.433, 8.29, 2.895]], "Si": [[12.266, 9.202, 8.223], [11.349, 0.825, 4.598], [5.964, 3.482, 10.106], [10.742, 9.364, 5.119], [5.229, 0.132, 12.203], [1.891, 0.903, 2.426], [4.208, 3.957, 3.613], [9.203, 1.765, 4.429], [10.218, 8.464, 7.229], [0.116, 8.191, 4.746], [12.2, 0.821, 2.415], [7.815, 2.623, 0.699], [7.216, 12.516, 10.976], [4.198, 7.223, 1.582], [5.936, 5.682, 1.014], [9.866, 12.061, 9.276], [9.003, 2.949, 8.436], [2.415, 0.843, 4.713], [3.444, 5.468, 8.587], [10.099, 10.241, 1.441], [7.267, 4.449, 12.016], [8.939, 5.386, 8.863], [12.482, 11.288, 7.169], [8.357, 10.569, 10.165], [1.972, 9.313, 3.89], [2.081, 4.591, 4.218], [12.367, 5.376, 7.263], [4.893, 11.266, 3.616], [7.225, 7.059, 8.626], [10.121, 6.087, 6.96], [3.028, 7.379, 7.377], [11.184, 2.228, 9.074], [8.447, 11.828, 1.521], [10.049, 6.699, 2.531], [1.459, 0.881, 12.052], [10.201, 6.575, 10.398], [0.517, 1.697, 5.83], [12.009, 11.505, 1.141], [4.927, 9.83, 10.095], [5.467, 0.998, 8.274], [4.722, 7.508, 5.764], [6.942, 7.538, 12.403], [8.909, 12.527, 7.172], [8.157, 2.891, 6.217], [10.645, 11.61, 5.818], [5.299, 11.29, 8.233], [9.187, 3.181, 2.556], [11.454, 2.935, 12.223], [10.71, 0.904, 11.077], [2.218, 3.561, 8.416], [8.332, 5.205, 5.634], [12.344, 6.698, 2.834], [8.761, 0.712, 12.441], [0.584, 4.549, 2.414], [7.875, 0.027, 3.634], [1.008, 3.067, 11.595], [8.474, 5.239, 3.325], [3.915, 2.253, 9.547], [7.228, 10.878, 7.027], [5.786, 7.651, 10.361], [5.445, 4.406, 7.913], [12.391, 5.929, 10.674], [5.598, 1.878, 1.069], [6.894, 10.852, 4.735], [2.951, 11.207, 4.879], [0.113, 4.031, 9.372], [6.419, 6.125, 6.667], [3.453, 7.48, 3.804], [4.515, 1.96, 4.704], [5.819, 2.477, 6.55], [0.071, 9.815, 10.516], [7.315, 1.672, 9.507], [11.449, 2.995, 1.874], [3.241, 11.208, 7.181], [8.807, 6.22, 12.163], [4.317, 3.86, 1.284], [12.418, 12.01, 11.546], [1.199, 3.878, 6.242], [3.359, 0.455, 10.891], [5.698, 0.745, 3.116], [0.109, 0.825, 7.962], [2.091, 4.456, 0.548], [7.429, 8.798, 3.874], [8.211, 9.153, 8.237], [2.635, 6.644, 12.581], [9.593, 8.836, 3.184], [3.982, 6.22, 10.715], [0.739, 7.503, 6.952]]}}, "structure_relaxed_by_dft": {"cubic_cell_side_angstrom": 12.652, "positions_angstrom": {"H": [[3.348, 8.435, 8.41], [6.939, 8.839, 0.4], [5.001, 11.592, 0.445], [4.778, 4.934, 11.131], [5.21, 4.944, 4.107], [1.266, 0.999, 8.934], [2.334, 10.198, 7.879], [5.232, 10.442, 11.367], [1.705, 7.65, 12.478], [2.405, 2.238, 1.894], [9.977, 9.376, 0.215], [2.376, 6.291, 4.222], [3.148, 11.904, 9.994], [4.801, 10.303, 2.478], [3.404, 9.658, 10.115], [2.608, 12.53, 7.535], [1.513, 9.492, 10.795], [7.204, 5.609, 2.496], [11.146, 11.158, 9.027], [4.664, 8.599, 1.358], [7.203, 11.081, 1.162], [10.526, 3.992, 11.629], [8.638, 9.728, 11.437], [0.72, 6.944, 10.204], [10.115, 8.024, 10.005], [0.157, 7.647, 1.752], [11.952, 8.922, 11.47], [12.597, 5.756, 12.173], [9.73, 6.585, 0.995], [0.871, 11.241, 6.098], [7.533, 7.804, 4.997], [0.583, 10.784, 1.645], [5.188, 8.943, 5.838], [2.518, 12.49, 1.729], [1.838, 9.585, 2.444], [6.44, 8.256, 2.907]], "Si": [[12.282, 9.228, 8.239], [11.347, 0.839, 4.613], [5.94, 3.468, 10.091], [10.717, 9.411, 5.147], [5.257, 0.098, 12.197], [1.853, 0.97, 2.452], [4.225, 3.97, 3.531], [9.198, 1.768, 4.452], [10.22, 8.49, 7.26], [0.108, 8.226, 4.776], [12.17, 0.847, 2.424], [7.857, 2.564, 0.707], [7.233, 12.506, 10.954], [4.315, 7.18, 1.682], [5.912, 5.66, 0.88], [9.895, 11.919, 9.326], [8.998, 2.924, 8.423], [2.422, 0.834, 4.712], [3.415, 5.452, 8.593], [10.131, 10.234, 1.426], [7.34, 4.4, 12.076], [8.949, 5.367, 8.916], [12.469, 11.312, 7.171], [8.312, 10.511, 10.212], [1.974, 9.325, 3.905], [2.094, 4.598, 4.198], [12.334, 5.407, 7.254], [4.91, 11.269, 3.611], [7.252, 7.033, 8.589], [10.09, 6.112, 6.987], [3.019, 7.384, 7.413], [11.176, 2.222, 9.069], [8.466, 11.808, 1.529], [10.075, 6.745, 2.566], [1.432, 0.892, 11.888], [10.205, 6.596, 10.44], [0.528, 1.702, 5.84], [12.033, 11.52, 1.165], [4.877, 9.857, 10.051], [5.439, 0.98, 8.239], [4.72, 7.516, 5.814], [6.852, 7.551, 12.292], [8.895, 12.491, 7.294], [8.154, 2.917, 6.205], [10.612, 11.656, 5.851], [5.27, 11.281, 8.189], [9.182, 3.181, 2.581], [11.394, 2.918, 12.235], [10.701, 0.881, 11.048], [2.173, 3.556, 8.41], [8.343, 5.22, 5.629], [12.37, 6.733, 2.86], [8.797, 0.662, 12.44], [0.574, 4.57, 2.394], [7.889, 0.024, 3.632], [0.955, 3.081, 11.618], [8.503, 5.265, 3.33], [3.902, 2.24, 9.501], [7.211, 10.86, 7.022], [5.774, 7.695, 10.246], [5.423, 4.407, 7.902], [12.399, 5.922, 10.7], [5.598, 1.874, 1.034], [6.903, 10.845, 4.734], [2.975, 11.206, 4.887], [0.052, 4.06, 9.307], [6.413, 6.108, 6.645], [3.462, 7.477, 3.857], [4.516, 1.973, 4.671], [5.806, 2.492, 6.532], [0.075, 9.8, 10.541], [7.303, 1.639, 9.453], [11.429, 3.018, 1.877], [3.191, 11.198, 7.19], [8.753, 6.236, 12.169], [4.305, 3.85, 1.184], [12.407, 11.988, 11.544], [1.185, 3.908, 6.24], [3.407, 0.44, 10.864], [5.712, 0.746, 3.087], [0.115, 0.83, 7.99], [2.092, 4.43, 0.529], [7.439, 8.788, 3.878], [8.195, 9.145, 8.249], [2.757, 6.605, 12.629], [9.604, 8.874, 3.199], [4.049, 6.201, 10.701], [0.739, 7.527, 6.974]]}}, "run_times": ["melt and quenches on learned NEPs in LAMMPS, and an anneal on PET-MAD-S 1.6, 6 runs (124 to 125 atoms): 4,542 to 4,705 s each on 4 vCPUs (AMD EPYC).", "r²SCAN+rVV10 relaxation in VASP, 6 runs (124 to 125 atoms): 223 to 797 s each on 16 vCPUs (AMD EPYC, Intel Xeon).", "r²SCAN response to a field in VASP, 2 runs (124 to 125 atoms): 682 to 684 s each on 16 vCPUs (Intel Xeon).", "r²SCAN+rVV10 force constants in VASP, 2 runs (124 to 125 atoms): 306 to 442 s each on 16 vCPUs (AMD EPYC, Intel Xeon).", "r²SCAN+rVV10 elastic constants in VASP, 6 runs (124 to 125 atoms): 643 to 1,223 s each on 16 vCPUs (AMD EPYC).", "HSE06 levels in VASP, 4 runs (124 to 125 atoms): 54 to 382 s each on 16 vCPUs (AMD EPYC, Intel Xeon).", "r²SCAN optical spectrum in VASP, 4 runs (124 to 125 atoms): 238 to 721 s each on 16 vCPUs (AMD EPYC, Intel Xeon).", "r²SCAN response to a field in VASP, with no result, 2 runs: 54 to 68 s each on 16 vCPUs (AMD EPYC)."]}